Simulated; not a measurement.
{"formula": "NaErS2", "space_group": "R-3m", "property": "infrared spectrum", "method": {"name": "r²SCAN, from the harmonic vibrations at Γ and the Born charges", "program": "our DFT code", "known_error": "In our tests of r²SCAN on 200 measured infrared and Raman lines of 41 crystals, half of the frequencies were within 1.6% and nine in ten within 7%, soft ones worst, but no intensity was compared with a measurement; none of those tests used our PAW files with 4f in the core."}, "notes": ["By symmetry, the optical modes are A1g + Eg, seen in Raman spectra alone; and 2A2u + 2Eu, seen in infrared spectra alone.", "Only a few kinds of bond are examined in naming a mode's motion, so it may also stretch others.", "The lines are at their harmonic, transverse frequencies. Stability away from Γ wasn't calculated. Intensities are areas, averaged over directions and for a mole of the formula as it's written. A relative one has the largest as 100, and is null where symmetry forbids the line. Brackets give the direction of the field that is absorbed. Only the main shares of the kinetic energy are given.", "The remaining notes are on the crystal's structure and ground state.", "Er is calculated as trivalent, with its 4f electrons held in the core, so their moment and levels are left out. Its PAW file is pslibrary's, regenerated with an added f projector that was set by agreement with VASP.", "The gap in r²SCAN is usually too narrow, but the 4f levels that are left out, above all Pr's and Tb's, can really lie inside a wide gap, and make the real one narrower still."], "caution": "The crystal's structure or ground state is in some doubt; see the notes after the results.", "values": {"infrared_active_lines": 4, "strongest_line_cm-1": 189, "its_intensity_km_per_mol": 1112, "total_intensity_km_per_mol": 1456, "highest_polar_longitudinal_frequency_cm-1": 314, "lines": [{"frequency_cm-1": 122, "symmetry": "Eu (⊥ c)", "relative_intensity": 1, "raman_active": false, "kinetic_energy": "Na 75%, Er 20%"}, {"frequency_cm-1": 187, "symmetry": "A2u (∥ c)", "relative_intensity": 17, "raman_active": false, "kinetic_energy": "Na 87%", "motion": "stretches Na–S"}, {"frequency_cm-1": 189, "symmetry": "Eu (⊥ c)", "relative_intensity": 100, "raman_active": false, "kinetic_energy": "S 70%, Na 16%", "motion": "stretches Er–S and Na–S"}, {"frequency_cm-1": 222, "symmetry": "Eg", "relative_intensity": null, "raman_active": true, "kinetic_energy": "S 100%", "motion": "stretches Er–S"}, {"frequency_cm-1": 246, "symmetry": "A2u (∥ c)", "relative_intensity": 13, "raman_active": false, "kinetic_energy": "S 64%, Er 32%", "motion": "stretches Er–S"}, {"frequency_cm-1": 285, "symmetry": "A1g", "relative_intensity": null, "raman_active": true, "kinetic_energy": "S 100%"}]}, "structure": {"cell": {"a": 3.931, "c": 19.821}, "sites": [["Na", "3a", 0, 0, 0], ["Er", "3b", 0, 0, 0.5], ["S", "6c", 0, 0, 0.2421]], "relaxed_in": "r²SCAN", "starting_structure": "a measured one from the Crystallography Open Database"}, "ground_state": {"method": "r²SCAN", "program": "our DFT code", "energy_above_hull_meV_per_atom": 0, "magnetic_order_without_4f_moments": "none"}, "notes_on_the_results": {"notes": ["The Born charges, as means over directions and each element's atoms, are 1.23 for Na, 3.45 for Er and −2.34 for S. A line's dipole needn't follow from the mean Born charges, since their principal values run from 1.05 to 1.59 for Na, from 2.00 to 4.18 for Er and from −2.61 to −1.80 for S.", "The remaining notes are on the crystal's structure and ground state.", "Learned potentials relaxed some other structures of this formula and put them higher, and DFT didn't calculate them, so one may still be lower."]}, "run_times": {"this_property": ["Our DFT code, r²SCAN DFPT Γ-point phonons, permittivity and Born charges with their ground state (4 atoms, 108 k-points, 256-point k-mesh for the field's response in a reduced basis, 400-point k-mesh for the sum of the electric susceptibility): 86 s on 4 vCPUs (AMD EPYC)."]}}